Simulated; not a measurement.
{"formula": "La4ZnIn3", "space_group": "P4/mmm", "property": "surface energy and work function", "of": {"face": "(1 0 0)", "terminations": ["2 In (out of ZnIn3), with 4 La at 1.92 Å beneath it as cut", "ZnIn (out of ZnIn3), with 4 La at 1.92 Å beneath it as cut"]}, "method": {"name": "r²SCAN on a slab", "program": "dft", "known_error": "In our r²SCAN tests, work functions were 0.2 eV too low on average and up to 0.7 (37 faces of 16 crystals), and five elements' mean surface energies within 21% of measurement; compounds' are untested."}, "notes": ["The surface stress is rough: in our test on one face of a metal, it went from 0.8 to 1.9 N/m with the mesh and the thickness.", "The cut shares one plane's atoms unevenly between the two sides, and a face that ends in a whole plane can have very different values.", "The cut breaks 19.3 La–In (3.42 to 3.45 Å), 6.4 La–La (3.84 Å) and 6.4 La–Zn (3.24 Å) bonds per nm², for the two new faces together.", "The slab's two sides differ, so its energy and stress are their means, and any pair of numbers is in the order of the terminations.", "The slab is bare and stoichiometric. A learned potential (PET-OMat) chose its cut and starting positions, from which r²SCAN relaxed it, with its middle held. A reconstruction may have been missed, and no other thickness was tried."], "values": {"mean_surface_energy_J_per_m2": 1.07, "work_function_eV": [3.55, 3.51], "mean_tensile_surface_stress_averaged_over_directions_N_per_m": 0.5, "outer_atoms_move_out_from_slab_middle_A": [{"In": -0.18}, {"Zn": -0.09, "In": -0.28}]}, "structure": {"cell": {"a": 3.839, "c": 16.189}, "sites": [["La", "2g", 0, 0, 0.1095], ["La", "2g", 0, 0, 0.3698], ["Zn", "1c", 0.5, 0.5, 0], ["In", "1d", 0.5, 0.5, 0.5], ["In", "2h", 0.5, 0.5, 0.2378]], "relaxed_in": "r²SCAN", "starting_structure": "a calculated one from the Alexandria database", "slab": {"atoms": 24, "thickness_A": 11.5, "surface_cell": {"a": 3.84, "b": 16.19, "gamma": 90.0}}}, "ground_state": {"method": "r²SCAN", "program": "dft", "energy_above_hull_meV_per_atom": 18, "magnetic_order": "none"}, "notes_on_the_results": {"notes": ["Another cut of this face gives 1.11 J/m², as the mean of its two sides.", "Another cut of this face gives 1.16 J/m²."]}, "run_times": {"this_property": ["The learned potential PET-OMat, first guess at the structure, which DFT may not use (8 atoms): 8 s on 4 vCPUs (AMD EPYC).", "The learned potential PET-OMat, screening and relaxations of candidate slabs, 3 runs (at most 112 atoms): from 32 s (1 face) to 5.5 min (15 faces) on 16 vCPUs (AMD EPYC), summing to 6.8 min.", "r²SCAN relaxation in a fixed cell, 6 runs (cell with vacuum): from 13 s (8 atoms, 100 k-points, 4 steps) to 1.8 min (24 atoms, 30 k-points, 5 steps) on 16 vCPUs (Intel Xeon), summing to 5.5 min.", "r²SCAN single point, 6 runs: from 10 s (8 atoms, 1,125 k-points) to 2.2 min (24 atoms, 60 k-points, cell with vacuum) on 16 vCPUs (Intel Xeon), summing to 7.2 min.", "r²SCAN single point, 3 runs (8 atoms): from 41 s (225 k-points, cell with vacuum) to 1.7 min (960 k-points) on 4 vCPUs (Intel Xeon), summing to 3.1 min.", "Together these used 5.4 vCPU-hours.", "These runs were for 6 cuts of its faces together."]}}